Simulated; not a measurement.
{"formula": "CH6BeCl3P", "space_group": "Pc", "property": "effective masses", "method": {"name": "r²SCAN+rVV10 without spin–orbit coupling or phonons, as the bare bands' conductivity masses, averaged over each edge's carriers at 300 K", "program": "The DFT code and BoltzTraP2 26.3.1", "known_error": "We have no test on bands as narrow as its holes', whose masses depend strongly on the functional, and whose real carriers often hop as small polarons, while in our tests the electrons' masses of 12 semiconductors were 8% off HSE06's."}, "notes": ["A carrier's mass is the harmonic mean over directions.", "The distance to the next band is the least at one k-point, among the states within 0.1 eV of the edge.", "A density-of-states mass gives the effective density of states at 300 K, and can lie under the conductivity mass where a band isn't parabolic.", "Values are capped at 50 mₑ. A heavier mass is only rough, and the interpolation's noise can make it far too light.", "Coordinates of k are in the reciprocal axes of the conventional cell.", "The remaining notes are on the crystal's structure and ground state.", "The gap in r²SCAN+rVV10 is typically 20 to 30% too narrow, by our tests."], "structure": {"cell": {"a": 7.474, "b": 5.645, "c": 16.651, "beta": 110.14}, "sites": [["Be", "2a", 0, 0.1747, 0], ["Be", "2a", 0.2564, 0.3239, 0.6281], ["C", "2a", 0.4789, 0.0546, 0.338], ["C", "2a", 0.784, 0.3142, 0.2011], ["P", "2a", 0.4892, 0.1049, 0.4452], ["P", "2a", 0.8608, 0.4424, 0.7725], ["H", "2a", 0.0203, 0.4976, 0.3428], ["H", "2a", 0.3315, 0.0266, 0.2971], ["H", "2a", 0.3788, 0.3027, 0.4479], ["H", "2a", 0.4181, 0.0877, 0.977], ["H", "2a", 0.534, 0.2098, 0.3156], ["H", "2a", 0.5632, 0.1013, 0.8372], ["H", "2a", 0.6577, 0.3658, 0.1478], ["H", "2a", 0.6752, 0.1522, 0.4989], ["H", "2a", 0.7182, 0.3823, 0.8052], ["H", "2a", 0.7497, 0.167, 0.2355], ["H", "2a", 0.898, 0.2639, 0.1778], ["H", "2a", 0.9037, 0.2447, 0.7327], ["Cl", "2a", 0.0053, 0.0017, 0.3965], ["Cl", "2a", 0.0324, 0.076, 0.5965], ["Cl", "2a", 0.2243, 0.4147, 0.033], ["Cl", "2a", 0.2577, 0.4725, 0.7353], ["Cl", "2a", 0.4964, 0.1615, 0.6358], ["Cl", "2a", 0.7618, 0.3563, 0.9826]], "relaxed_in": "r²SCAN+rVV10", "starting_structure": "a calculated one from the Alexandria database"}, "values": {"electron_mass_mₑ": 0.93, "electron_masses_by_direction_mₑ": {"along a": 0.68, "along b": 0.96, "normal to the ab plane": 1.4}, "electron_density_of_states_mass_mₑ": 0.92, "effective_density_of_conduction_states_at_300_K_per_cm3": 2.2e+19, "conduction_bottom_at": "Γ", "distance_to_the_next_conduction_band_eV": 0.02, "hole_mass_mₑ": 21, "hole_masses_by_direction_mₑ": {"along b": 9.2, "at 8° from the normal to the ab plane": "over 50", "at 8° from a": "over 50"}, "hole_density_of_states_mass_mₑ": 15, "effective_density_of_valence_states_at_300_K_per_cm3": 1.5e+21, "valence_top_at": "near k = (0.24, 0.5, −0.66)", "distance_to_the_next_valence_band_eV": 0.0}, "ground_state": {"method": "r²SCAN+rVV10", "program": "dft", "energy_above_hull_meV_per_atom": 0, "magnetic_order": "none"}, "notes_on_the_results": {"notes": ["Holes, whose edge lies at a point near k = (0.24, 0.5, −0.66): 9.15 mₑ along b, 59 at 8° from the normal to the ab plane and 74 at 8° from a, with a harmonic mean of 21.5. Their density-of-states mass, with all bands and valleys, is 15.3 mₑ. At the edge's own wavevector, the next band lies 0.01 eV lower. Among the states within 0.1 eV of the edge, that vertical distance falls to zero.", "The remaining notes are on the crystal's structure and ground state.", "The crystal's relaxation began in space group P1 with 48 atoms in the primitive cell, and ended within 0.03 Å of the higher symmetry of space group Pc."]}, "run_times": {"this_property": ["r²SCAN+rVV10 single point with band energies, 7 runs (48 atoms, 18 k-points): from 17 s (bands at 1 k-point) to 3.3 min (bands at 276 k-points) on 16 vCPUs (Intel Xeon), summing to 13 min.", "BoltzTraP2, band interpolation and Boltzmann transport (48 atoms, 16 bands, 571 irreducible k-points): 26 s on 4 vCPUs (AMD EPYC).", "Together these used 3.5 vCPU-hours."]}}